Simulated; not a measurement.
{"formula": "Ni5PdCu6", "space_group": "Immm", "property": "electric field gradients and quadrupole couplings", "method": {"name": "r²SCAN", "program": "our DFT code", "known_error": "In our tests on 74 crystals, none a known magnet or with a U, 83 quadrupole couplings lay typically 10% from the measured ones, but small ones can be far off, and in four salts with nearly degenerate d orbitals Fe's Mössbauer splittings were mostly 1.6 to 3 times too large."}, "notes": ["The gradients are for atoms at rest. Vzz is the tensor's principal value of largest size. A coupling is the size of eQVzz/h, for the isotope's tabulated quadrupole moment Q (Stone, IAEA, INDC(NDS)-0833, 2021). A site's number counts its element's sites in the structure's order.", "The gradient at Pd is what is left of large parts that cancel. In our repeats of gradients over 0.3 × 10²¹ V/m² that passed our other checks, our DFT code's and VASP's sizes differed by over a quarter at 3 of 36 sites of Pd and 12 of 55 of Pt.", "The gradients are those of the magnetic state, whose order, uneven filling of the orbitals or slight distortion can give a site a gradient or an asymmetry that the structure's symmetry forbids. Where it makes a site's atoms differ, the largest is given. An NQR line leaves out the hyperfine field of that order, which would split it."], "caution": "Some of these results are doubtful; see the notes after them.", "structure": {"cell": {"a": 3.531, "b": 7.218, "c": 10.669}, "sites": [["Ni", "2a", 0, 0, 0], ["Ni", "4i", 0, 0, 0.3261], ["Ni", "4j", 0.5, 0, 0.1681], ["Pd", "2d", 0.5, 0, 0.5], ["Cu", "4h", 0, 0.2599, 0.5], ["Cu", "8l", 0, 0.2461, 0.1683]], "relaxed_in": "r²SCAN", "starting_structure": "a calculated one from the Alexandria database"}, "values": {"sites": {"Ni1": {"Vzz_1e21_V_per_m2": -1.58, "asymmetry": 0.38, "isotope": "61Ni", "quadrupole_coupling_size_MHz": 6.19, "highest_NQR_line_MHz": 3.17}, "Ni2": {"Vzz_1e21_V_per_m2": -2.92, "asymmetry": 0.21, "isotope": "61Ni", "quadrupole_coupling_size_MHz": 11.4, "highest_NQR_line_MHz": 5.75}, "Ni3": {"Vzz_1e21_V_per_m2": -3.09, "asymmetry": 0.05, "isotope": "61Ni", "quadrupole_coupling_size_MHz": 12.1, "highest_NQR_line_MHz": 6.05}, "Pd": {"Vzz_1e21_V_per_m2": -2.47, "asymmetry": 0.5, "isotope": "105Pd", "quadrupole_coupling_size_MHz": 39.4, "highest_NQR_line_MHz": 11.3}, "Cu1": {"Vzz_1e21_V_per_m2": -1.04, "asymmetry": 0.95, "Vzz_axis": "along b", "isotope": "63Cu", "quadrupole_coupling_size_MHz": 5.56, "highest_NQR_line_MHz": 3.17}, "Cu2": {"Vzz_1e21_V_per_m2": -0.85, "asymmetry": 0.34, "Vzz_axis": "at 28° to its shortest bond (to Ni)", "isotope": "63Cu", "quadrupole_coupling_size_MHz": 4.54, "highest_NQR_line_MHz": 2.31}}}, "ground_state": {"method": "r²SCAN", "program": "our DFT code", "energy_above_hull_meV_per_atom": 95, "magnetic_order": "antiferromagnetic", "kind_of_order_is_decided_in_this_method": false}, "notes_on_the_results": {"notes": ["By Löwdin's projections, Cu1's d orbitals hold 9.76 electrons, and dxy + dx²−y² − (dxz + dyz)/2 − dz² is 0.00, with z along the axis of Vzz; Cu2's d orbitals hold 9.75 electrons, and dxy + dx²−y² − (dxz + dyz)/2 − dz² is +0.01, with z along the axis of Vzz. These counts move charge from anions to cations, so they compare only between sites with like neighbours, and to about 0.03 electron. A positive imbalance makes Vzz more positive, but uneven p orbitals, which aren't counted, often outweigh it.", "The gradient at Ni1, Ni2 and Ni3 is less sure than the known error says. In our repeats of gradients over 0.3 × 10²¹ V/m² that passed our other checks, our DFT code's and VASP's sizes differed by over a quarter at 17 of 48 sites of Ni and 12 of 44 of Ir, against 4% of all others.", "At Ni1, Ni2, Ni3 and Pd, a coarser mesh of k-points may change the gradient by up to a quarter, or by 0.04 × 10²¹ V/m² where it is small.", "Where the asymmetry is near 1, Vzz's sign and axis say little.", "The remaining notes are on the crystal's structure and ground state.", "The magnetic order is undecided, since the lowest states are too close to rank with confidence. DFT often gives a metal weak moments that the real one lacks, so this one's may not be real."]}, "run_times": {"this_property": ["Our DFT code, r²SCAN single point with electric field gradients, 2 runs (12 atoms, spin-polarised): 1.8 min (675 k-points) and 3.3 min (1,296 k-points) on 16 vCPUs.", "Our DFT code, r²SCAN single point (12 atoms, 675 k-points, spin-polarised): 3.0 min on 16 vCPUs (Intel Xeon).", "Together these used 2.2 vCPU-hours."]}}